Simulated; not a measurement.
{"material": "amorphous Ta₀.₇Zn₀.₃O₁.₄₉N₀.₃₇ on GaN", "family": "amorphous insulators on GaN and silicon carbide", "design": {"channel": "GaN", "host": "Ta", "guest": "Zn", "share": 0.3, "nitrogen": 0.2}, "what": "one cell of amorphous Ta₀.₇Zn₀.₃O₁.₄₉N₀.₃₇", "formula": "Ta26Zn11N14O55", "method": "Quenched from the melt with the learned potential PET-MAD, which also gave the vibrations, and relaxed with its cell in r²SCAN (our DFT code). The gap with vibrations is from one snapshot, so its difference from the gap at rest is noisy. A gap is at Γ. It passes over one filled level for every 20 anions, and up to as many empty ones that are spread over fewer than ten atoms. The optical permittivity is from r²SCAN in VASP.", "check_against_measurements": {"summary": "Barriers for holes were compared with 18 photoemission values from three groups, mostly of simple oxides on GaN. A change of insulator within one group's values was 0.63 eV off, against 1.03 eV for predicting no change, but among the metal oxides alone it was hardly better than predicting no change. Barriers for electrons failed the same check (1.6 eV off, no better than no change), and oxynitrides, the interface's own dipole and the other properties are unchecked.", "properties": {"barrier for holes": {"bar": "missed, with an error in a change of 0.63 eV, where 0.5 was allowed and predicting no change gives 1.03", "least_change_taken_as_resolved": "0.65 eV"}}, "failed": {"barrier for electrons": "an error in a change of 1.63 eV, against a bar of 0.50 and 1.60 for predicting no change"}}, "known_limit": "Against 12 measured cases on GaN and SiC, ten of this method's conduction edges were within about 0.8 eV, as often high as low. MgO's was about 3 eV too low, and that of an oxide of Al and Ti 1.5 eV too high. So a change in the barrier for electrons between insulators was no better than predicting none.", "caveats": ["By our own rule, a cell is partly crystallised if its cations' strongest Bragg peak is over half a perfect crystal's. Glassy ones have 0.15 to 0.4 of it, and some lie between.", "The hybrid's gaps of these glasses can miss those of real films by about 2 eV either way. Silica's is 9.9 eV against a measured 8.9 (Afanas'ev and Stesmans, 2000), and MgO's barriers on GaN are 2.3 eV for holes and 0.1 for electrons, against a measured 1.2 and 2.8 (Supardan and colleagues, 2019)."], "quench_ps": 15.0, "partly_crystallised": false, "density_g_cm3": 7.886, "optical_permittivity_zz": 5.138, "gap_ev": {"r2scan": 3.102, "hse06": 3.978, "dielectric_dependent_pbe0": 4.288, "dielectric_dependent_pbe0_with_vibrations": 4.124}, "cations": {"Ta": {"anions_around": 5.769, "median_bond_angstrom": 1.987}, "Zn": {"anions_around": 3.909, "median_bond_angstrom": 2.011}}, "largest_force_left_ev_angstrom": 0.023, "structure_from_learned_potential": {"lattice_angstrom": [[11.145, 0.0, 0.0], [0.0, 11.145, 0.0], [0.0, 0.0, 11.145]], "sites_fractional": [["O", 0.2863, 0.9235, 0.123], ["O", 0.1906, 0.5186, 0.0879], ["O", 0.7307, 0.4183, 0.0193], ["O", 0.7265, 0.0244, 0.0936], ["O", 0.9236, 0.9254, 0.802], ["O", 0.7239, 0.6401, 0.1296], ["Ta", 0.76, 0.3066, 0.6261], ["Ta", 0.0351, 0.1863, 0.3571], ["Ta", 0.8455, 0.5381, 0.0588], ["Ta", 0.4156, 0.8978, 0.0144], ["Ta", 0.6158, 0.5826, 0.5252], ["Ta", 0.3101, 0.5946, 0.1948], ["Ta", 0.9235, 0.8112, 0.1954], ["N", 0.7832, 0.5268, 0.4384], ["O", 0.1301, 0.4581, 0.7117], ["O", 0.5576, 0.8294, 0.0773], ["Ta", 0.9173, 0.0079, 0.6252], ["N", 0.8642, 0.1939, 0.2552], ["O", 0.6635, 0.3965, 0.2624], ["Ta", 0.2864, 0.5131, 0.6902], ["O", 0.1083, 0.8343, 0.928], ["O", 0.4918, 0.6032, 0.4246], ["Zn", 0.2842, 0.3419, 0.3956], ["Ta", 0.5209, 0.335, 0.1823], ["O", 0.2499, 0.0643, 0.8908], ["O", 0.6027, 0.1844, 0.2088], ["N", 0.5663, 0.5928, 0.9274], ["O", 0.4557, 0.0613, 0.9913], ["O", 0.4122, 0.1738, 0.4992], ["Zn", 0.4203, 0.4633, 0.9311], ["Zn", 0.3591, 0.7096, 0.4592], ["Ta", 0.8609, 0.6769, 0.4866], ["O", 0.2284, 0.5024, 0.3221], ["Zn", 0.9533, 0.2307, 0.8145], ["O", 0.6825, 0.9816, 0.8544], ["O", 0.3651, 0.707, 0.0658], ["N", 0.2644, 0.6617, 0.601], ["O", 0.9966, 0.07, 0.9607], ["Ta", 0.2233, 0.9139, 0.2843], ["O", 0.6023, 0.4095, 0.5708], ["O", 0.6135, 0.1969, 0.5974], ["N", 0.2741, 0.297, 0.9664], ["Zn", 0.1823, 0.18, 0.6288], ["Ta", 0.9676, 0.5346, 0.7244], ["O", 0.008, 0.3218, 0.9651], ["O", 0.9571, 0.0904, 0.4796], ["O", 0.0807, 0.8406, 0.2062], ["Ta", 0.5565, 0.6534, 0.0799], ["N", 0.9205, 0.5527, 0.8881], ["O", 0.3036, 0.7388, 0.2915], ["Ta", 0.1045, 0.9943, 0.85], ["O", 0.9508, 0.8458, 0.563], ["O", 0.1666, 0.2264, 0.4641], ["Zn", 0.2403, 0.7248, 0.9058], ["N", 0.5047, 0.3118, 0.0042], ["O", 0.1662, 0.8473, 0.4445], ["O", 0.8353, 0.9319, 0.2728], ["N", 0.9173, 0.4561, 0.1889], ["N", 0.0516, 0.1063, 0.7152], ["O", 0.035, 0.7035, 0.7519], ["Ta", 0.4638, 0.2922, 0.6272], ["N", 0.795, 0.1962, 0.9495], ["O", 0.1769, 0.8948, 0.6973], ["O", 0.3646, 0.9969, 0.3366], ["O", 0.9151, 0.3701, 0.6829], ["O", 0.4997, 0.0074, 0.6498], ["Ta", 0.4726, 0.0181, 0.464], ["Ta", 0.7315, 0.0787, 0.2528], ["Ta", 0.8168, 0.3926, 0.3353], ["Zn", 0.0658, 0.4729, 0.2875], ["N", 0.3116, 0.5806, 0.8455], ["O", 0.429, 0.406, 0.7544], ["Ta", 0.8193, 0.0183, 0.9498], ["Zn", 0.8924, 0.2534, 0.0916], ["O", 0.3862, 0.3012, 0.2644], ["Ta", 0.6617, 0.2994, 0.9138], ["O", 0.1226, 0.0522, 0.2918], ["Ta", 0.3838, 0.186, 0.895], ["O", 0.7844, 0.279, 0.4639], ["O", 0.6222, 0.0239, 0.386], ["O", 0.8183, 0.5965, 0.6581], ["Ta", 0.1247, 0.7681, 0.5895], ["O", 0.9141, 0.7011, 0.3254], ["O", 0.6972, 0.3932, 0.778], ["Ta", 0.9388, 0.7485, 0.8974], ["O", 0.9884, 0.3556, 0.3921], ["N", 0.8103, 0.1558, 0.7014], ["O", 0.02, 0.621, 0.5467], ["O", 0.5497, 0.1969, 0.8075], ["O", 0.7047, 0.737, 0.5016], ["O", 0.4136, 0.8637, 0.5206], ["O", 0.3503, 0.3985, 0.5496], ["Zn", 0.3677, 0.8838, 0.6901], ["O", 0.7488, 0.9574, 0.6066], ["O", 0.8837, 0.8754, 0.0317], ["O", 0.3348, 0.1984, 0.7196], ["Ta", 0.1472, 0.3536, 0.0558], ["Zn", 0.462, 0.6849, 0.8127], ["Ta", 0.6534, 0.0546, 0.7037], ["N", 0.4657, 0.5241, 0.1717], ["N", 0.3874, 0.8385, 0.8557], ["O", 0.1156, 0.2768, 0.2024], ["O", 0.559, 0.6359, 0.6749], ["O", 0.7797, 0.7417, 0.8624], ["O", 0.9551, 0.6806, 0.07], ["Zn", 0.6942, 0.6008, 0.7977]]}, "structure_after_r2scan": {"lattice_angstrom": [[11.151, 0.12, 0.237], [0.12, 11.114, 0.026], [0.237, 0.026, 11.049]], "sites_fractional": [["O", 0.2833, 0.9185, 0.1181], ["O", 0.2008, 0.5365, 0.0958], ["O", 0.7458, 0.4123, 0.0051], ["O", 0.7371, 0.0436, 0.1069], ["O", 0.9243, 0.935, 0.8086], ["O", 0.731, 0.6245, 0.1136], ["Ta", 0.7418, 0.3232, 0.5803], ["Ta", 0.0454, 0.1928, 0.3559], ["Ta", 0.8678, 0.5198, 0.0597], ["Ta", 0.4207, 0.891, 0.0137], ["Ta", 0.6111, 0.5728, 0.5113], ["Ta", 0.3178, 0.5962, 0.2055], ["Ta", 0.9252, 0.8073, 0.1983], ["N", 0.7717, 0.473, 0.4718], ["O", 0.124, 0.4525, 0.716], ["O", 0.5676, 0.8247, 0.067], ["Ta", 0.917, 0.023, 0.6262], ["N", 0.8835, 0.2053, 0.2419], ["O", 0.6754, 0.4069, 0.2476], ["Ta", 0.2804, 0.5095, 0.6946], ["O", 0.1023, 0.8327, 0.924], ["O", 0.4877, 0.5943, 0.4122], ["Zn", 0.2823, 0.3474, 0.4004], ["Ta", 0.5282, 0.3387, 0.1834], ["O", 0.241, 0.0672, 0.9004], ["O", 0.6122, 0.1903, 0.2266], ["N", 0.5698, 0.5863, 0.9168], ["O", 0.448, 0.0599, 0.9977], ["O", 0.4042, 0.1672, 0.5052], ["Zn", 0.4183, 0.4596, 0.9341], ["Zn", 0.3639, 0.7106, 0.4605], ["Ta", 0.8654, 0.7067, 0.5028], ["O", 0.224, 0.5089, 0.3314], ["Zn", 0.9242, 0.2329, 0.779], ["O", 0.6729, 0.9955, 0.8624], ["O", 0.3742, 0.7073, 0.0688], ["N", 0.2619, 0.6567, 0.5992], ["O", 0.9934, 0.0695, 0.983], ["Ta", 0.2244, 0.9146, 0.2826], ["O", 0.575, 0.4009, 0.5562], ["O", 0.6089, 0.1969, 0.5943], ["N", 0.2699, 0.3048, 0.9789], ["Zn", 0.1844, 0.1813, 0.6322], ["Ta", 0.9644, 0.5283, 0.7118], ["O", 0.9988, 0.3654, 0.0031], ["O", 0.9649, 0.084, 0.473], ["O", 0.082, 0.832, 0.2109], ["Ta", 0.5673, 0.6481, 0.0718], ["N", 0.9197, 0.5575, 0.8772], ["O", 0.3114, 0.7432, 0.2946], ["Ta", 0.098, 0.9997, 0.861], ["O", 0.9506, 0.8421, 0.5572], ["O", 0.1695, 0.2232, 0.4656], ["Zn", 0.2406, 0.7251, 0.9187], ["N", 0.5121, 0.3106, 0.0072], ["O", 0.1663, 0.8508, 0.4453], ["O", 0.8436, 0.9381, 0.2754], ["N", 0.9309, 0.4763, 0.2134], ["N", 0.0499, 0.1095, 0.7196], ["O", 0.0308, 0.7038, 0.7387], ["Ta", 0.4559, 0.2801, 0.6352], ["N", 0.8069, 0.1938, 0.92], ["O", 0.1791, 0.8968, 0.6963], ["O", 0.3675, 0.9918, 0.3332], ["O", 0.9007, 0.3758, 0.6671], ["O", 0.5048, 0.0052, 0.6474], ["Ta", 0.4707, 0.0146, 0.4619], ["Ta", 0.7445, 0.0948, 0.2753], ["Ta", 0.8228, 0.3805, 0.3217], ["Zn", 0.049, 0.5101, 0.3607], ["N", 0.306, 0.5787, 0.8502], ["O", 0.4215, 0.4046, 0.7563], ["Ta", 0.8099, 0.0132, 0.9552], ["Zn", 0.9168, 0.2192, 0.0667], ["O", 0.3907, 0.3092, 0.2682], ["Ta", 0.6677, 0.3049, 0.9043], ["O", 0.1275, 0.0534, 0.2827], ["Ta", 0.3776, 0.1864, 0.9052], ["O", 0.7607, 0.2366, 0.4285], ["O", 0.6278, 0.0174, 0.3954], ["O", 0.8204, 0.6216, 0.655], ["Ta", 0.13, 0.7722, 0.5944], ["O", 0.9094, 0.6966, 0.332], ["O", 0.688, 0.3794, 0.7546], ["Ta", 0.9367, 0.7468, 0.8951], ["O", 0.982, 0.3499, 0.4104], ["N", 0.8065, 0.1547, 0.6636], ["O", 0.017, 0.6076, 0.5258], ["O", 0.5396, 0.1989, 0.8057], ["O", 0.7029, 0.7174, 0.4685], ["O", 0.4131, 0.8625, 0.5239], ["O", 0.3356, 0.3896, 0.5607], ["Zn", 0.3697, 0.8897, 0.695], ["O", 0.7551, 0.9377, 0.6278], ["O", 0.8797, 0.8698, 0.0357], ["O", 0.3264, 0.1934, 0.7313], ["Ta", 0.1479, 0.3753, 0.0784], ["Zn", 0.4563, 0.6745, 0.8078], ["Ta", 0.6548, 0.0543, 0.7007], ["N", 0.4732, 0.5225, 0.168], ["N", 0.3895, 0.8354, 0.8559], ["O", 0.1311, 0.2838, 0.2179], ["O", 0.5609, 0.6327, 0.6632], ["O", 0.779, 0.758, 0.8615], ["O", 0.957, 0.674, 0.0654], ["Zn", 0.6946, 0.6254, 0.7918]]}, "run_times": ["r²SCAN and HSE06 on the channel's crystal in our DFT code (4 atoms): 11 s on 16 vCPUs (Intel Xeon).", "melt, quench and vibrations of the glass with PET-MAD, 6 runs (106 atoms): 2,419 to 3,362 s each on 4 vCPUs (AMD EPYC).", "r²SCAN relaxation of the glass in our DFT code, 6 runs (106 atoms): 447 to 1,446 s each on 16 vCPUs (Intel Xeon).", "levels of the glass in our DFT code, once with HSE06 and twice with dielectric-dependent PBE0, 6 runs (106 atoms): 379 to 686 s each on 16 vCPUs (Intel Xeon).", "melt and quench of the insulator on the channel with PET-MAD, 10 runs (291 atoms): 920 to 1,784 s each on 16 vCPUs (AMD EPYC, Intel Xeon).", "r²SCAN relaxation of the stack in our DFT code, 10 runs (381 atoms): 364 to 1,590 s each on 16 vCPUs (Intel Xeon)."]}